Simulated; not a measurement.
{"material": "amorphous Si₀.₉Mg₀.₁O₁.₉ on GaN", "family": "amorphous insulators on GaN and silicon carbide", "design": {"channel": "GaN", "host": "Si", "guest": "Mg", "share": 0.1, "nitrogen": 0}, "what": "one cell of amorphous Si₀.₉Mg₀.₁O₁.₉", "formula": "Mg4O76Si36", "method": "Quenched from the melt with the learned potential PET-MAD, which also gave the vibrations, and relaxed with its cell in r²SCAN (our DFT code). The gap with vibrations is from one snapshot, so its difference from the gap at rest is noisy. A gap is at Γ. It passes over one filled level for every 20 anions, and up to as many empty ones that are spread over fewer than ten atoms. The optical permittivity is from r²SCAN in VASP.", "check_against_measurements": {"summary": "Barriers for holes were compared with 18 photoemission values from three groups, mostly of simple oxides on GaN. A change of insulator within one group's values was 0.63 eV off, against 1.03 eV for predicting no change, but among the metal oxides alone it was hardly better than predicting no change. Barriers for electrons failed the same check (1.6 eV off, no better than no change), and oxynitrides, the interface's own dipole and the other properties are unchecked.", "properties": {"barrier for holes": {"bar": "missed, with an error in a change of 0.63 eV, where 0.5 was allowed and predicting no change gives 1.03", "least_change_taken_as_resolved": "0.65 eV"}}, "failed": {"barrier for electrons": "an error in a change of 1.63 eV, against a bar of 0.50 and 1.60 for predicting no change"}}, "known_limit": "Against 12 measured cases on GaN and SiC, ten of this method's conduction edges were within about 0.8 eV, as often high as low. MgO's was about 3 eV too low, and that of an oxide of Al and Ti 1.5 eV too high. So a change in the barrier for electrons between insulators was no better than predicting none.", "caveats": ["By our own rule, a cell is partly crystallised if its cations' strongest Bragg peak is over half a perfect crystal's. Glassy ones have 0.15 to 0.4 of it, and some lie between.", "The hybrid's gaps of these glasses can miss those of real films by about 2 eV either way. Silica's is 9.9 eV against a measured 8.9 (Afanas'ev and Stesmans, 2000), and MgO's barriers on GaN are 2.3 eV for holes and 0.1 for electrons, against a measured 1.2 and 2.8 (Supardan and colleagues, 2019)."], "quench_ps": 13.8, "partly_crystallised": false, "density_g_cm3": 2.171, "optical_permittivity_zz": 2.115, "gap_ev": {"r2scan": 5.187, "hse06": 6.28, "dielectric_dependent_pbe0": 9.328, "dielectric_dependent_pbe0_with_vibrations": 9.177}, "cations": {"Mg": {"anions_around": 4.0, "median_bond_angstrom": 1.943}, "Si": {"anions_around": 4.0, "median_bond_angstrom": 1.617}}, "largest_force_left_ev_angstrom": 0.025, "structure_from_learned_potential": {"lattice_angstrom": [[12.111, 0.0, 0.0], [0.0, 12.111, 0.0], [0.0, 0.0, 12.111]], "sites_fractional": [["O", 0.4315, 0.2919, 0.1896], ["O", 0.7354, 0.5876, 0.8403], ["O", 0.5453, 0.0495, 0.9116], ["O", 0.36, 0.6603, 0.308], ["Si", 0.1664, 0.2722, 0.6065], ["O", 0.4028, 0.1464, 0.0284], ["O", 0.3795, 0.0836, 0.56], ["Si", 0.0465, 0.9172, 0.7315], ["Si", 0.7102, 0.3173, 0.0236], ["Si", 0.7977, 0.6955, 0.4585], ["O", 0.8715, 0.3028, 0.731], ["Si", 0.8877, 0.9235, 0.5279], ["Si", 0.2303, 0.9645, 0.2867], ["O", 0.1561, 0.992, 0.7503], ["Si", 0.825, 0.9356, 0.7978], ["O", 0.2295, 0.7305, 0.149], ["Si", 0.8232, 0.4574, 0.4382], ["Si", 0.6288, 0.5445, 0.9133], ["Si", 0.8879, 0.3143, 0.8606], ["Si", 0.3399, 0.7558, 0.2174], ["O", 0.906, 0.6479, 0.9545], ["O", 0.9569, 0.9304, 0.8303], ["O", 0.5754, 0.8348, 0.9433], ["O", 0.7661, 0.9739, 0.5488], ["Si", 0.4825, 0.5815, 0.7135], ["Si", 0.063, 0.6581, 0.7019], ["O", 0.5408, 0.5723, 0.2296], ["O", 0.9192, 0.8173, 0.2799], ["O", 0.5959, 0.6278, 0.0176], ["O", 0.2243, 0.3085, 0.272], ["O", 0.1405, 0.6798, 0.9609], ["Mg", 0.4915, 0.0587, 0.6674], ["O", 0.5124, 0.5898, 0.4418], ["O", 0.0355, 0.2561, 0.601], ["O", 0.0818, 0.7867, 0.7193], ["O", 0.9832, 0.0061, 0.206], ["Si", 0.4121, 0.0497, 0.9368], ["Si", 0.3578, 0.3179, 0.2977], ["O", 0.1628, 0.5894, 0.7756], ["O", 0.3633, 0.0761, 0.807], ["O", 0.5782, 0.9289, 0.7387], ["O", 0.8021, 0.0549, 0.7403], ["O", 0.3511, 0.5522, 0.677], ["O", 0.7424, 0.9434, 0.9086], ["O", 0.2192, 0.2273, 0.4954], ["Si", 0.9029, 0.6367, 0.0876], ["O", 0.845, 0.4045, 0.3188], ["O", 0.7178, 0.8937, 0.19], ["O", 0.3874, 0.4445, 0.3344], ["O", 0.2664, 0.4966, 0.913], ["O", 0.1918, 0.1474, 0.9029], ["O", 0.1935, 0.0139, 0.1664], ["Si", 0.3223, 0.4502, 0.0232], ["Si", 0.1184, 0.7387, 0.0782], ["O", 0.9366, 0.9806, 0.4178], ["O", 0.6913, 0.4657, 0.4611], ["Si", 0.792, 0.8, 0.2399], ["O", 0.0182, 0.3739, 0.1956], ["O", 0.4446, 0.7433, 0.1268], ["O", 0.8999, 0.4471, 0.8821], ["O", 0.1211, 0.8961, 0.3308], ["Mg", 0.6452, 0.7916, 0.6747], ["Si", 0.8858, 0.4008, 0.1928], ["O", 0.6669, 0.4362, 0.9796], ["Mg", 0.4208, 0.8015, 0.9604], ["O", 0.6244, 0.1308, 0.6261], ["O", 0.134, 0.2407, 0.0819], ["O", 0.869, 0.5183, 0.1326], ["O", 0.3406, 0.6996, 0.8741], ["O", 0.8831, 0.3871, 0.5319], ["O", 0.5602, 0.5048, 0.6316], ["O", 0.781, 0.2642, 0.9233], ["O", 0.2176, 0.2013, 0.7049], ["O", 0.6924, 0.6675, 0.543], ["Si", 0.991, 0.9253, 0.3116], ["Si", 0.2223, 0.5286, 0.6586], ["Si", 0.3209, 0.1432, 0.4612], ["Si", 0.6074, 0.94, 0.8673], ["O", 0.0314, 0.0673, 0.0119], ["O", 0.3981, 0.5456, 0.0756], ["Si", 0.1459, 0.3402, 0.1679], ["Si", 0.905, 0.2779, 0.6049], ["O", 0.0221, 0.6675, 0.1368], ["Si", 0.5016, 0.6187, 0.1113], ["O", 0.5205, 0.5333, 0.8363], ["Si", 0.87, 0.5729, 0.8501], ["O", 0.1964, 0.4026, 0.6332], ["O", 0.9997, 0.2566, 0.9054], ["O", 0.806, 0.7231, 0.1239], ["Si", 0.4633, 0.2577, 0.0655], ["Si", 0.2307, 0.0987, 0.7859], ["O", 0.7895, 0.8273, 0.7327], ["Si", 0.4489, 0.562, 0.3297], ["O", 0.356, 0.9401, 0.9765], ["O", 0.8323, 0.1765, 0.5625], ["O", 0.4037, 0.3514, 0.9893], ["O", 0.0759, 0.8631, 0.0624], ["O", 0.9441, 0.6113, 0.7421], ["O", 0.5974, 0.2525, 0.0543], ["O", 0.7401, 0.7291, 0.3422], ["Si", 0.2379, 0.6245, 0.8893], ["O", 0.9833, 0.9478, 0.6183], ["O", 0.3958, 0.2303, 0.389], ["O", 0.7993, 0.3221, 0.1258], ["Si", 0.746, 0.0894, 0.6213], ["Si", 0.0862, 0.1818, 0.9736], ["Mg", 0.7048, 0.8412, 0.0405], ["O", 0.3313, 0.8762, 0.2706], ["O", 0.2676, 0.057, 0.3712], ["O", 0.8695, 0.5838, 0.4443], ["Si", 0.6128, 0.5552, 0.5214], ["O", 0.1275, 0.6053, 0.5929], ["O", 0.2187, 0.4348, 0.1065], ["O", 0.8741, 0.7902, 0.5107], ["O", 0.5153, 0.705, 0.6948], ["Si", 0.0741, 0.9888, 0.1091]]}, "structure_after_r2scan": {"lattice_angstrom": [[11.633, 0.022, -0.235], [0.022, 12.264, -0.122], [-0.235, -0.122, 12.468]], "sites_fractional": [["O", 0.442, 0.2665, 0.1983], ["O", 0.7286, 0.5823, 0.8408], ["O", 0.5566, 0.0483, 0.921], ["O", 0.3568, 0.6608, 0.2893], ["Si", 0.1671, 0.269, 0.6136], ["O", 0.3965, 0.1473, 0.0206], ["O", 0.3828, 0.0879, 0.5598], ["Si", 0.0562, 0.9109, 0.7235], ["Si", 0.7058, 0.3193, 0.0176], ["Si", 0.7945, 0.6936, 0.4539], ["O", 0.8587, 0.3094, 0.7272], ["Si", 0.8861, 0.9209, 0.5251], ["Si", 0.2394, 0.9694, 0.2888], ["O", 0.1741, 0.9802, 0.7353], ["Si", 0.8369, 0.9391, 0.796], ["O", 0.2371, 0.7557, 0.1317], ["Si", 0.8191, 0.4568, 0.4342], ["Si", 0.6205, 0.5413, 0.9102], ["Si", 0.8829, 0.3138, 0.8544], ["Si", 0.348, 0.7645, 0.211], ["O", 0.9009, 0.6383, 0.9631], ["O", 0.9758, 0.9347, 0.8247], ["O", 0.5907, 0.8365, 0.9438], ["O", 0.7627, 0.9737, 0.5512], ["Si", 0.484, 0.5811, 0.709], ["Si", 0.0561, 0.6533, 0.7065], ["O", 0.5488, 0.5741, 0.2255], ["O", 0.9276, 0.8116, 0.2835], ["O", 0.5874, 0.6254, 0.0103], ["O", 0.2287, 0.2943, 0.2637], ["O", 0.134, 0.698, 0.9503], ["Mg", 0.4881, 0.0587, 0.6763], ["O", 0.4991, 0.5902, 0.4339], ["O", 0.0308, 0.2587, 0.6079], ["O", 0.082, 0.7799, 0.7139], ["O", 0.9771, 0.0036, 0.2131], ["Si", 0.4175, 0.0485, 0.9364], ["Si", 0.3658, 0.3113, 0.2959], ["O", 0.1647, 0.5891, 0.7776], ["O", 0.3704, 0.0773, 0.8089], ["O", 0.5789, 0.9301, 0.7462], ["O", 0.8133, 0.0555, 0.7387], ["O", 0.3481, 0.5568, 0.6695], ["O", 0.7595, 0.9477, 0.9064], ["O", 0.2167, 0.2272, 0.5028], ["Si", 0.9066, 0.6327, 0.0926], ["O", 0.8433, 0.4049, 0.3177], ["O", 0.7242, 0.8926, 0.1916], ["O", 0.3918, 0.4422, 0.3114], ["O", 0.2431, 0.5003, 0.9325], ["O", 0.1787, 0.1217, 0.8976], ["O", 0.194, 0.0128, 0.1708], ["Si", 0.3075, 0.4582, 0.0398], ["Si", 0.1157, 0.7529, 0.0676], ["O", 0.9318, 0.9753, 0.4178], ["O", 0.6818, 0.468, 0.4504], ["Si", 0.7943, 0.7951, 0.2413], ["O", 0.0147, 0.3534, 0.1974], ["O", 0.458, 0.7494, 0.1285], ["O", 0.9025, 0.4433, 0.8827], ["O", 0.1298, 0.904, 0.336], ["Mg", 0.646, 0.794, 0.6787], ["Si", 0.8839, 0.3988, 0.1957], ["O", 0.6607, 0.4372, 0.9778], ["Mg", 0.4307, 0.8002, 0.9615], ["O", 0.622, 0.13, 0.6375], ["O", 0.1474, 0.2533, 0.0616], ["O", 0.8809, 0.5181, 0.1434], ["O", 0.3482, 0.6889, 0.8855], ["O", 0.8738, 0.3851, 0.5292], ["O", 0.5602, 0.5107, 0.6225], ["O", 0.7752, 0.2676, 0.9184], ["O", 0.2165, 0.1966, 0.7106], ["O", 0.6868, 0.669, 0.5338], ["Si", 0.9926, 0.9247, 0.3152], ["Si", 0.2166, 0.5239, 0.6626], ["Si", 0.3254, 0.1508, 0.4636], ["Si", 0.6168, 0.9406, 0.871], ["O", 0.0209, 0.0818, 0.0303], ["O", 0.3889, 0.556, 0.0822], ["Si", 0.1463, 0.3347, 0.1647], ["Si", 0.8955, 0.2815, 0.6056], ["O", 0.0325, 0.6736, 0.1311], ["Si", 0.5044, 0.6218, 0.1108], ["O", 0.5135, 0.5237, 0.8259], ["Si", 0.8673, 0.5675, 0.8564], ["O", 0.2002, 0.3966, 0.6449], ["O", 0.997, 0.2488, 0.8945], ["O", 0.8061, 0.718, 0.1282], ["Si", 0.4568, 0.2546, 0.0709], ["Si", 0.2315, 0.0921, 0.7838], ["O", 0.7981, 0.8309, 0.7328], ["Si", 0.4479, 0.5622, 0.3154], ["O", 0.3619, 0.9385, 0.9686], ["O", 0.8273, 0.1755, 0.564], ["O", 0.3882, 0.3556, 0.0147], ["O", 0.0591, 0.8728, 0.0598], ["O", 0.9375, 0.6109, 0.7534], ["O", 0.5926, 0.2539, 0.0471], ["O", 0.7384, 0.7275, 0.3379], ["Si", 0.234, 0.6259, 0.8957], ["O", 0.9883, 0.9438, 0.614], ["O", 0.3997, 0.2431, 0.4009], ["O", 0.7946, 0.3268, 0.1216], ["Si", 0.7468, 0.0879, 0.6245], ["Si", 0.084, 0.1784, 0.9698], ["Mg", 0.7239, 0.8521, 0.0425], ["O", 0.3436, 0.8804, 0.2733], ["O", 0.2787, 0.0673, 0.3668], ["O", 0.8684, 0.5816, 0.4439], ["Si", 0.6054, 0.5573, 0.5131], ["O", 0.1099, 0.5915, 0.6005], ["O", 0.2084, 0.4446, 0.1256], ["O", 0.8718, 0.7892, 0.5084], ["O", 0.5193, 0.7037, 0.7037], ["Si", 0.0657, 0.9941, 0.1161]]}, "run_times": ["r²SCAN and HSE06 on the channel's crystal in our DFT code (4 atoms): 11 s on 16 vCPUs (Intel Xeon).", "melt, quench and vibrations of the glass with PET-MAD, 6 runs (116 atoms): 1,085 to 1,237 s each on 4 vCPUs (Intel Xeon).", "r²SCAN relaxation of the glass in our DFT code, 6 runs (116 atoms): 180 to 485 s each on 16 vCPUs (AMD EPYC, Intel Xeon).", "levels of the glass in our DFT code, once with HSE06 and twice with dielectric-dependent PBE0, 6 runs (116 atoms): 208 to 313 s each on 16 vCPUs (AMD EPYC).", "melt and quench of the insulator on the channel with PET-MAD, 10 runs (299 atoms): 1,183 to 1,968 s each on 16 vCPUs (AMD EPYC).", "r²SCAN relaxation of the stack in our DFT code, 10 runs (389 atoms): 320 to 684 s each on 16 vCPUs (AMD EPYC)."]}